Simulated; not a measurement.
{"property": "core-level binding energies and their shifts (XPS)", "surface": "bare NiAl(110)", "species": "CF (carbon monofluoride), after a reaction on the surface. It is split into C (bonded to the surface's Al and Ni) and F (bonded to the surface's Al). Within the adsorbate 1 C–F bond opened.", "structure_from": "r²SCAN+rVV10 in our DFT code relaxed it, after a search with a learned potential. That search was for the whole adsorbate and met this product on the way, so other products may lie lower, and the barrier to it wasn't calculated. In that functional it lies at -5.60 eV from the clean slab and the free adsorbate.", "series": ["Core levels of the products of the adsorption of CFx on bare NiAl(110), changing the number of F", "Core levels of the products of the adsorption of CF on bare silicides and aluminides, changing the compound"], "slab": "The slab was cut from the bulk crystal, with 4 atomic layers. The lowest 2 are held at the bulk's places. Here its cell has 32 Ni, 32 Al, C and F in all, on 0.92 nm², which makes 1.08 of the added species per nm².", "definition": "A binding energy is the energy that takes one electron out of that atom's core shell, with the other electrons relaxed and the nuclei held, as in the main line of an X-ray photoelectron spectrum (XPS). It counts from the Fermi level. For a shift from a gas, the clean face's work function is added. A shift is this line less the other, so that a positive one is a higher binding energy. Its initial-state part is the change in the depth of the shell's Kohn–Sham level without a hole, and its final-state part is the rest, which is negative where the hole is better screened. Satellites, multiplets and vibrations are left out.", "method": "Plane-wave PAW DFT in VASP 6.6.1, in r²SCAN, RPBE and PBEsol, all on that one structure, with a cutoff of 450 eV, real-space projectors, Gaussian smearing of 0.15 eV, a Γ-centred 3×3 mesh, and the Coulomb kernel cut off across the vacuum. The PAW files are Ni, Al_GW, C and F. Each energy is the difference of two self-consistent total energies, with and without the hole (ΔSCF). The hole is spherical and has no spin, and the rest of the core is frozen. The runs have no spin. The electron goes to the Fermi level. Our own classical correction, for a charge and its mirror image with the calculated dipole, takes out the repulsion of the hole's periodic images. Charges are Bader's, from critic2, and count the hole's own. They're only a rough guide to a shift, since a hole makes its atom's basin swell, and the border between two atoms of one element moves easily. So a species' gain of Bader electrons overstates what the hole draws from the slab, most of all where its atom is bonded to the surface. A bond here is a distance within about 0.4 Å of the sum of two covalent radii.", "scale": "The calculation gives only differences, so each functional is made to match one measured line of each element, which no shift depends on: F 1s at 694.31 eV in HF gas (as given by Beach, 1985); C 1s at 290.84 eV in CH4 gas (as given by Wang and Chong, 2025); Al 2p3/2 at 72.7 eV from the Fermi level in aluminium (as given by Preobrajenski et al., 2021); Ni 2p3/2 at 852.8 eV from the Fermi level in NiAl (as given by Hsu et al., 1988).", "known_errors": "Our lab check was on faces of metals, clean and with atoms or small molecules. r²SCAN missed 19 measured shifts of the substrate's own top atoms by 0.07 eV on average, or 20% of their mean size (RPBE by 0.06 eV and PBEsol by 0.06 eV), and by 0.1 at most, and had the right sign in 15 of the 15 of 0.2 eV or more. It missed 34 binding energies by 0.20 eV on average, or 0.05% (RPBE by 0.26 eV and PBEsol by 0.27 eV), and by 0.7 at most. In a change of those from one species or surface to another it missed by 0.29 eV, or 23% of the changes' mean size. That met our own marks. It had no case like this one, with such a species on this sort of substrate, so these values' errors may be larger. The scale of Al is set in a metallic crystal, and carries over to other materials less well. On such scales r²SCAN's binding energies of gases were off from measurements by -0.1 to +0.1 eV for Sn, -1.2 to -0.3 eV for Ti, -1.1 to -0.3 eV for Cr, +0.3 to +0.4 eV for Fe and +0.2 to +0.9 eV for Co (at most 0.3%), and no other element was tested. A distance between such a line and another element's has that error too, and shifts between like compounds should be surer. On the molecules by which we chose the PAW files, r²SCAN's shifts differed on average from those of all-electron PySCF, whose whole core relaxes, by 0.03 eV for F (3%; 8 molecules; 0.01 eV in the final-state part alone), 0.05 eV for C (1%; 10 molecules; 0.03 eV in the final-state part alone), 0.15 eV for Al (6%; 6 molecules; 0.09 eV in the final-state part alone) and 0.08 eV for Ni (8%; 3 molecules; 0.23 eV in the final-state part alone). In tests on Al, Cu or Ru, a line moved by 0.02 eV on average and 0.07 at most with the holes twice as far apart, at the same coverage (6 holes, in PBEsol); by 0.01 eV on average and 0.02 at most with a finer k-mesh (6 holes, in PBEsol); by 0.04 eV on average and 0.14 at most with a cutoff of 600 eV and exact projectors (6 holes, in r²SCAN). At the top of a tall species the holes' distance moved one by 0.11 eV. No thicker slab of a metal was tested. No shift of a surface species from a free molecule was checked against measurements, and such a one also has the error of the face's vacuum level. The lines are for this coverage, and include the field of the species in the other cells. In three PBEsol tests outside metals, a quarter of the coverage moved a line by 0.14 to 0.37 eV, or 14 to 27% of the species' change to the vacuum level. A line also depends on its structure: bonds 0.02 Å shorter moved one molecule's Hf 4f by 0.22 eV.", "substrate": {"about": "Its own lines are of a hole in a supercell of 128 atoms of the bulk crystal, at the slab's calculated lattice. The scales' crystals have lattices of their own, so even a pure metal's line can differ a little from the one that sets its scale.", "binding_energy_eV": {"Ni 2p3/2": {"r²SCAN": 852.87, "RPBE": 852.87, "PBEsol": 852.87}, "Al 2p3/2": {"r²SCAN": 72.42, "RPBE": 72.48, "PBEsol": 72.46}}, "clean_face's_work_function_eV": {"r²SCAN": 4.83, "RPBE": 4.62, "PBEsol": 4.81}, "work_function_with_the_species_in_r²SCAN_eV": 5.37}, "lines": [{"line": "F 1s", "atom": "F1", "which_is": "F, bonded to Al of the surface", "atoms_like_it_with_itself": 1, "bond_lengths_ang": {"surface Al": [1.67]}, "height_over_the_clean_face's_outermost_heavy_atom_ang": 2.1, "binding_energy_eV": {"r²SCAN": 683.36, "RPBE": 683.39, "PBEsol": 683.45}, "shifts": [{"from": "free HF's F bonded to H", "eV": {"r²SCAN": -6.12, "RPBE": -6.31, "PBEsol": -6.05}, "initial-state_part_in_r²SCAN_eV": -1.78, "final-state_part_in_r²SCAN_eV": -4.34}], "in_r²SCAN": {"bader_charge_without_and_with_the_hole_e": [-0.87, -0.06], "species'_gain_of_bader_electrons_with_the_hole": 0.3, "correction_for_the_hole's_images_already_included_eV": -0.06}}, {"line": "C 1s", "atom": "C2", "which_is": "C, bonded to 2 Ni and 3 Al of the surface", "atoms_like_it_with_itself": 1, "bond_lengths_ang": {"surface Ni": [1.8, 1.8], "surface Al": [2.02, 2.03, 2.26]}, "height_over_the_clean_face's_outermost_heavy_atom_ang": 0.3, "binding_energy_eV": {"r²SCAN": 282.44, "RPBE": 282.58, "PBEsol": 282.82}, "shifts": [{"from": "free CH4's C bonded to 4 H", "eV": {"r²SCAN": -3.58, "RPBE": -3.64, "PBEsol": -3.21}, "initial-state_part_in_r²SCAN_eV": 1.79, "final-state_part_in_r²SCAN_eV": -5.37}], "in_r²SCAN": {"bader_charge_without_and_with_the_hole_e": [-1.85, -1.86], "species'_gain_of_bader_electrons_with_the_hole": 1.02, "correction_for_the_hole's_images_already_included_eV": 0.0}}, {"line": "Al 2p3/2", "atom": "Al3", "which_is": "surface Al bonded to 6 Ni and 2 Al, and to F and C of the species", "atoms_like_it_with_itself": 1, "bond_lengths_ang": {"Ni": [2.54, 2.55, 2.74, 2.74, 2.92, 2.94], "Al": [2.98, 3.01], "species F": [1.67], "species C": [2.03]}, "height_over_the_clean_face's_outermost_heavy_atom_ang": 0.5, "binding_energy_eV": {"r²SCAN": 72.84, "RPBE": 72.87, "PBEsol": 72.82}, "shifts": [{"from": "the substrate's own line", "eV": {"r²SCAN": 0.41, "RPBE": 0.39, "PBEsol": 0.37}, "initial-state_part_in_r²SCAN_eV": 0.15, "final-state_part_in_r²SCAN_eV": 0.26}], "in_r²SCAN": {"bader_charge_without_and_with_the_hole_e": [2.08, 1.31], "correction_for_the_hole's_images_already_included_eV": 0.0}}, {"line": "Ni 2p3/2", "atom": "Ni4", "which_is": "surface Ni bonded to 6 Al and 3 Ni, and to C of the species", "atoms_like_it_with_itself": 2, "bond_lengths_ang": {"Al": [2.34, 2.4, 2.4, 2.59, 2.68, 2.74], "Ni": [2.58, 2.83, 2.84], "species C": [1.8]}, "height_over_the_clean_face's_outermost_heavy_atom_ang": -0.1, "binding_energy_eV": {"r²SCAN": 853.07, "RPBE": 853.05, "PBEsol": 853.03}, "shifts": [{"from": "the substrate's own line", "eV": {"r²SCAN": 0.2, "RPBE": 0.17, "PBEsol": 0.16}, "initial-state_part_in_r²SCAN_eV": 0.32, "final-state_part_in_r²SCAN_eV": -0.12}], "in_r²SCAN": {"bader_charge_without_and_with_the_hole_e": [-1.07, -0.52], "correction_for_the_hole's_images_already_included_eV": 0.0}}, {"line": "Al 2p3/2", "atom": "Al5", "which_is": "surface Al bonded to 8 Ni and 5 Al, and to C of the species", "atoms_like_it_with_itself": 1, "bond_lengths_ang": {"Ni": "2.46 to 2.59", "Al": [2.87, 2.91, 2.91, 2.92, 2.93], "species C": [2.26]}, "height_over_the_clean_face's_outermost_heavy_atom_ang": -2.0, "binding_energy_eV": {"r²SCAN": 72.63, "RPBE": 72.68, "PBEsol": 72.65}, "shifts": [{"from": "the substrate's own line", "eV": {"r²SCAN": 0.21, "RPBE": 0.2, "PBEsol": 0.19}, "initial-state_part_in_r²SCAN_eV": 0.24, "final-state_part_in_r²SCAN_eV": -0.03}], "in_r²SCAN": {"bader_charge_without_and_with_the_hole_e": [1.89, 0.3], "correction_for_the_hole's_images_already_included_eV": 0.0}}, {"line": "Al 2p3/2", "atom": "Al6", "which_is": "surface Al bonded to 6 Ni and 4 Al, and to C of the species", "atoms_like_it_with_itself": 1, "bond_lengths_ang": {"Ni": [2.44, 2.44, 2.57, 2.58, 2.68, 2.68], "Al": [2.87, 2.93, 2.94, 2.96], "species C": [2.02]}, "height_over_the_clean_face's_outermost_heavy_atom_ang": 0.0, "binding_energy_eV": {"r²SCAN": 72.59, "RPBE": 72.63, "PBEsol": 72.64}, "shifts": [{"from": "the substrate's own line", "eV": {"r²SCAN": 0.17, "RPBE": 0.15, "PBEsol": 0.18}, "initial-state_part_in_r²SCAN_eV": 0.33, "final-state_part_in_r²SCAN_eV": -0.16}], "in_r²SCAN": {"bader_charge_without_and_with_the_hole_e": [1.74, 0.53], "correction_for_the_hole's_images_already_included_eV": 0.0}}], "agreement_of_the_functionals": {"shifts_whose_sign_they_agree_on": 6, "shifts_whose_sign_they_disagree_on": 0, "their_mean_span": "0.14 eV, or 8% of the shifts' mean size"}, "clean_face's_top_atoms'_binding_energies_in_r²SCAN_eV": ["Al bonded to 6 Ni and 4 Al, 0.0 Å deep: 72.25", "Ni bonded to 6 Al and 4 Ni, 0.2 Å deep: 852.50", "Al bonded to 8 Ni and 6 Al, 2.1 Å deep: 72.27", "Ni bonded to 8 Al and 6 Ni, 2.1 Å deep: 852.83"], "structure": {"about": "In Å, with z along the outward normal. The atoms with lines are numbered, and the rest of the species and the slab's nearest atoms follow.", "cell_ang": [[11.43, 0.0, 0.0], [-5.715, 8.082, 0.0], [0.0, 0.0, 19.0]], "atoms": ["F1 0.00 0.00 0.00", "C2 0.04 2.36 -1.88", "Al3 0.05 0.34 -1.64", "Ni4 1.80 2.36 -2.24", "Al5 0.03 2.34 -4.14", "Al6 0.03 4.37 -2.10", "Ni -1.73 2.34 -2.24", "Al 2.94 2.34 -4.28", "Al 2.99 0.28 -2.12", "Al 2.99 4.44 -2.13", "Ni 1.44 6.35 -2.35", "Ni -1.37 6.35 -2.35", "Ni -1.40 0.35 -4.20", "Ni 1.47 0.35 -4.19", "Ni 1.48 4.35 -4.24", "Ni -1.41 4.35 -4.23", "Ni 1.46 -1.64 -2.37", "Ni 1.46 2.35 -6.26", "Ni -1.40 2.35 -6.26", "Ni -1.39 -1.63 -2.37", "Ni 4.38 2.36 -2.34", "Al -2.87 2.34 -4.28", "Al 0.03 0.33 -6.26", "Al 0.03 4.37 -6.26", "Al 0.03 6.35 -4.26", "Al -2.91 4.43 -2.12", "Al -2.93 0.28 -2.13", "Al 0.03 -1.65 -4.25"]}, "run_times": ["the ground state of a slab in VASP, in PBEsol and then RPBE and then r²SCAN (66 atoms): 1,247 s on 16 vCPUs (AMD EPYC).", "a core hole of a slab in VASP, in PBEsol and then RPBE and then r²SCAN, 6 runs (66 atoms): 600 to 909 s each on 16 vCPUs (AMD EPYC, Intel Xeon)."]}